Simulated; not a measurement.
{"formula": "C16H8Cl2Cu2N4O2", "space_group": "P-1", "property": "band gap under pressure", "method": {"name": "r²SCAN+rVV10, from cells of slightly less and more volume with the shape and atoms relaxed, at 0 K", "program": "dft", "known_error": "In our tests of r²SCAN on nine mostly stiff crystals without moments, the gap's dE/d ln V was on average 1.0 eV from the measured one and its dE/dP 7 meV per GPa, though a soft crystal's error per GPa can be many times that."}, "notes": ["Its molecules, chains or layers are only weakly bound to one another, so the modulus, and any slope per GPa, is rough.", "The remaining notes are on the crystal's structure and ground state.", "r²SCAN binds monovalent Cu in halides too weakly against divalent Cu and the metal, by 0.3 to 0.5 eV for each Cu atom in our tests against measurement. So it makes the real CuCl, CuBr and CuI unstable, and halides with less Cu too stable.", "r²SCAN+rVV10 puts Cu's and Ag's filled d levels too high, so such a compound's gap is typically 0.6 to 1.1 eV too narrow, and can close."], "caution": "Some of these results are doubtful; see the notes after them.", "values": {"gap_slope_with_pressure_meV_per_GPa": 50.0, "gap_slope_with_log_volume_eV": -1.02, "least_direct_gap_slope_with_log_volume_eV": -0.1, "hydrostatic_bulk_modulus_GPa": 20.4}, "structure": {"cell": {"a": 3.638, "b": 9.026, "c": 10.893, "alpha": 77.35, "beta": 90.7, "gamma": 87.39}, "sites": [["Cu", "2i", 0.1448, 0.0665, 0.3527], ["C", "2i", 0.0159, 0.4991, 0.2262], ["C", "2i", 0.0565, 0.3025, 0.6566], ["C", "2i", 0.1021, 0.45, 0.6669], ["C", "2i", 0.1145, 0.7946, 0.2459], ["C", "2i", 0.178, 0.5959, 0.1301], ["C", "2i", 0.3443, 0.984, 0.1179], ["C", "2i", 0.3757, 0.8614, 0.0589], ["C", "2i", 0.4586, 0.1372, 0.0603], ["O", "2i", 0.4056, 0.2485, 0.108], ["N", "2i", 0.1894, 0.9435, 0.2319], ["N", "2i", 0.2271, 0.7414, 0.1413], ["H", "2i", 0.0222, 0.6166, 0.7818], ["H", "2i", 0.1506, 0.2589, 0.5768], ["H", "2i", 0.2356, 0.5286, 0.5934], ["H", "2i", 0.2743, 0.5674, 0.0444], ["Cl", "2i", 0.3544, 0.8259, 0.5786]], "relaxed_in": "r²SCAN+rVV10", "starting_structure": "a measured one from the Crystallography Open Database"}, "ground_state": {"method": "r²SCAN+rVV10", "program": "dft", "energy_above_hull_meV_per_atom": 234, "band_gap_eV": 0.26, "magnetic_order": "none"}, "notes_on_the_results": {"notes": ["With 1% less and more volume (steps of 0.01 in ln V), and the shape and atoms relaxed, the pressure changes by +0.22 and −0.19 GPa, which is a bulk modulus of 20.4 GPa. Each 1% of volume changes a by 0.24%, b by 0.20% and c by 0.43%, and the angles too.", "The r²SCAN+rVV10 gap changes by +11 meV when squeezed and by −10 meV when stretched, so dE/d ln V is −1.02 eV and dE/dP is 50.0 meV per GPa.", "The least direct gap changes by +1 meV when squeezed and by −1 meV when stretched, so its dE/d ln V is −0.10 eV and its dE/dP is 4.8 meV per GPa.", "A slope of under 1 eV in the volume is within the method's error, so even its sign is unsure.", "The remaining notes are on the crystal's structure and ground state.", "Its volume ends 5% smaller than in the measured structure from which it began. The calculation leaves out thermal and zero-point expansion."]}, "run_times": {"this_property": ["r²SCAN+rVV10 relaxation in a fixed cell, 11 runs (34 atoms, 120 k-points): from 18 s (2 steps) to 71 s (8 steps) on 16 vCPUs (AMD EPYC), summing to 8.3 min.", "r²SCAN+rVV10 single point with band energies, 3 runs (34 atoms, 72 k-points): from 25 s (bands at 194 k-points) to 31 s (bands at 228 k-points) on 16 vCPUs (AMD EPYC), summing to 86 s.", "Together these used 2.6 vCPU-hours."]}}